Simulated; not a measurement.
{"material": "amorphous SiO₂/largely crystalline HfO₂ with an oxide layer of 75% In and 25% Mg", "family": "dipole layers between amorphous silica and largely crystalline hafnia", "design": {"dopant": "Mg", "codopant": "In", "share": 75}, "added_cations_1e14_per_cm2": {"In": 5.44, "Mg": 1.81}, "method": "Learned potentials made this structure. NEP89 quenched the two films, and PET-MAD relaxed them, and then, with every mass set to 25 u, melted the middle of the stack at 5000 K, held it at 3200 K for 4.5 ps, cooled it to 1400 K in 9 ps and then to 100 K, and relaxed it. r²SCAN at 500 eV (PAW, Γ point, dipole correction) then relaxed it for up to 12 steps, towards 0.12 eV/Å. Atoms tagged 0 stayed where the potentials put them, and those tagged 2 moved as one body. The undoped stacks' and crystalline oxides' values were calculated beforehand in the DFT code, with the same PAW files. A threshold shift is the vacuum step of a blank, which is the same stack with a layer of HfO₂, less this stack's.", "check_against_measurements": "This method missed its check: for six elements, differences between mean shifts were 0.32 V off, where 0.25 was allowed and predicting no change gives 0.44. That supports a large change's direction, and not its size. The other quantities are unchecked. No measured shift was compared for In.", "limits": "There is no silicon channel, gate metal or fixed charge, and the layer was put at the interface by hand. The potentials have no explicit long-range electrostatics. PET-MAD's energies favour large dipoles more than r²SCAN's do, so it probably exaggerates differences between layers. The slab's free faces can set its gap. The melt's height is fixed by an assumed volume for each oxide, which the added thickness mostly repeats.", "note": "This is one small glass. Its step scatters from glass to glass by 0.6 to 1.2 V, depending on the layer, so only the mean of many is a prediction. A state's shares are as the DFT code divides it among the atoms, and another division would give other shares.", "zero_of_the_shifts": "The blank only adds HfO₂ to HfO₂, which should shift nothing, yet its vacuum step lies 0.26 ± 0.05 V from that of the stack with no layer, for an unknown cause. So the zero of these shifts is unsure by about that much, and those from the blank were mostly more negative than the measured ones.", "threshold_shift_of_all_cells_V": {"mean": -0.276, "standard_error": 0.065, "cells": 128, "mean_from_the_stack_with_no_layer": -0.012}, "r2SCAN": {"vacuum_step_hafnia_less_silica_eV": -0.83, "slab_gap_eV": 2.36, "highest_filled_state_shares": {"Si": 0.0, "O": 0.94, "Hf": 0.05, "In": 0.0, "Mg": 0.0}, "lowest_empty_state_shares": {"Si": 0.04, "O": 0.52, "Hf": 0.02, "In": 0.41, "Mg": 0.01}, "threshold_shift_V": -0.411, "largest_force_left_eV_per_angstrom": 0.102, "dopants": {"In": {"effective_coordination_number": 4.71, "oxygen_bond_angstrom": 2.114, "share_of_its_oxygens_on_Si": 0.65, "share_of_its_oxygens_on_Hf": 0.39}, "Mg": {"effective_coordination_number": 3.72, "oxygen_bond_angstrom": 2.007, "share_of_its_oxygens_on_Si": 1.0, "share_of_its_oxygens_on_Hf": 0.22}}, "Si_O_Si_bridges": 36, "oxygens_on_one_Si": 24, "O_O_bonds": 0}, "structure_from_the_learned_potentials": {"cell_angstrom": [10.5, 10.5, 29.0], "elements": "Si Si O O O O Si Si O Si Si Si O O Si O O O O O Si Si Si O Si Si O O Si Si O Si O O O O O Si Si O O O O O O O O O O O Si O Si O O O Si O O O Si O O O O O O O O Si Si O O O O O Hf Hf Hf O O O Hf O O O O O Hf O Hf O Hf O O O O Hf O O Hf O Hf Hf Hf O O Hf Hf O Hf O O O O O Hf O O O O O Hf Hf Hf O Hf O Hf O O O O O O Hf O O O O O Hf O Hf O In In O Mg In O O O O Mg In In O O O O In O", "tags": "1110111010001000001010101001111100010000111001100100101001011110011001011121111112121222212121211222122211121122221211122121211222111122222211211111111111111111111", "positions_angstrom": [[1.74, 1.732, 11.481], [8.3, 0.892, 9.362], [1.978, 5.736, 9.806], [2.651, 1.291, 7.392], [3.185, 8.99, 11.415], [8.282, 0.688, 12.498], [0.501, 0.18, 16.142], [8.625, 1.405, 6.282], [8.965, 5.929, 11.514], [2.862, 2.906, 7.322], [1.826, 6.92, 8.675], [10.411, 3.842, 6.233], [9.68, 10.092, 15.345], [6.499, 3.457, 7.556], [7.624, 4.631, 7.6], [4.256, 3.054, 6.401], [7.015, 5.874, 6.776], [8.949, 10.359, 5.86], [1.445, 9.352, 16.079], [7.37, 8.236, 5.734], [7.412, 2.072, 11.84], [3.783, 0.12, 7.429], [2.716, 4.306, 10.156], [3.461, 9.398, 6.398], [9.732, 0.225, 11.785], [7.291, 8.768, 8.94], [8.755, 1.414, 7.926], [5.214, 4.251, 13.529], [5.035, 5.249, 12.216], [7.653, 5.975, 10.448], [7.934, 3.173, 12.877], [1.323, 5.5, 14.494], [2.096, 7.242, 5.529], [6.136, 8.044, 8.05], [7.091, 1.838, 5.796], [2.555, 4.458, 14.6], [9.135, 4.276, 7.145], [0.604, 6.722, 6.016], [6.324, 7.329, 6.587], [3.176, 3.6, 8.781], [0.248, 1.455, 12.143], [8.167, 4.051, 17.929], [5.855, 1.881, 11.693], [7.843, 4.937, 9.163], [9.776, 2.42, 5.65], [7.541, 7.614, 10.123], [1.618, 8.398, 9.397], [1.421, 3.504, 6.816], [3.222, 7.095, 7.852], [6.457, 5.376, 11.359], [3.409, 7.758, 6.374], [8.639, 8.682, 7.981], [4.454, 7.748, 16.569], [4.869, 7.239, 5.865], [0.258, 0.133, 17.784], [10.0, 7.893, 5.751], [8.78, 8.806, 6.333], [9.453, 0.074, 10.19], [7.026, 10.352, 9.188], [1.413, 6.674, 13.293], [8.467, 2.503, 17.349], [4.475, 6.466, 15.678], [1.68, 3.226, 10.824], [5.224, 0.85, 7.205], [3.758, 9.966, 8.89], [0.186, 4.363, 14.059], [3.945, 4.538, 11.179], [0.204, 5.249, 5.396], [0.657, 6.54, 7.634], [2.659, 9.566, 10.055], [5.748, 2.313, 6.684], [7.992, 2.155, 10.319], [4.235, 2.288, 15.501], [5.955, 0.779, 14.235], [7.788, 2.489, 23.599], [4.251, 9.143, 15.803], [7.227, 5.928, 18.188], [4.663, 4.217, 19.338], [4.621, 7.782, 19.557], [3.52, 5.98, 19.546], [0.848, 2.375, 19.888], [2.538, 5.994, 23.592], [9.833, 7.738, 19.526], [10.229, 2.492, 23.542], [8.762, 5.946, 19.558], [7.79, 5.988, 23.594], [2.531, 9.493, 23.596], [10.183, 7.745, 21.585], [8.934, 7.741, 23.172], [4.614, 6.672, 12.69], [6.347, 9.489, 22.071], [6.929, 9.955, 16.165], [8.935, 0.738, 23.174], [0.678, 4.439, 18.087], [7.46, 4.236, 21.782], [3.228, 7.742, 17.725], [0.824, 9.421, 19.954], [3.681, 0.74, 23.172], [4.934, 0.739, 21.587], [7.463, 0.737, 21.786], [1.761, 2.62, 18.029], [4.934, 7.738, 21.585], [3.682, 7.742, 23.169], [3.684, 4.241, 23.173], [9.707, 0.912, 19.511], [6.131, 9.259, 19.891], [2.835, 0.782, 17.945], [1.098, 5.994, 22.066], [7.193, 9.644, 18.147], [1.102, 1.649, 15.815], [6.348, 5.988, 22.07], [7.462, 7.74, 21.784], [4.934, 4.24, 21.589], [10.185, 0.74, 21.586], [3.072, 4.251, 17.561], [10.23, 5.993, 23.539], [1.908, 5.981, 18.205], [5.734, 7.763, 17.703], [8.772, 9.508, 19.478], [2.212, 7.744, 21.777], [2.213, 0.744, 21.78], [3.31, 2.686, 19.472], [6.347, 2.486, 22.072], [5.061, 0.427, 15.992], [1.095, 9.494, 22.066], [5.492, 0.453, 17.963], [4.393, 0.969, 19.538], [10.226, 9.494, 23.541], [1.098, 2.492, 22.068], [2.536, 2.493, 23.597], [8.019, 1.078, 18.105], [6.102, 6.044, 19.852], [0.851, 6.153, 19.957], [5.772, 2.523, 19.91], [4.972, 9.489, 23.539], [8.935, 4.238, 23.169], [4.978, 2.489, 23.545], [4.98, 5.993, 23.545], [7.783, 9.49, 23.604], [2.212, 4.242, 21.782], [3.524, 9.47, 19.658], [9.738, 4.068, 19.52], [10.184, 4.238, 21.583], [1.954, 9.45, 18.263], [2.665, 1.866, 12.829], [10.065, 7.411, 12.509], [4.37, 4.41, 15.747], [1.97, 0.548, 10.411], [1.547, 2.75, 14.275], [10.102, 7.822, 16.024], [10.266, 9.363, 12.405], [8.41, 7.651, 17.581], [1.086, 6.256, 15.921], [9.112, 6.814, 14.297], [3.078, 7.653, 12.682], [7.963, 0.634, 14.727], [8.779, 4.85, 13.457], [10.006, 2.428, 17.902], [8.166, 2.417, 15.786], [0.612, 7.714, 17.972], [8.736, 2.508, 20.166], [4.7, 2.222, 13.324], [5.668, 4.707, 17.606]]}, "structure_after_r2SCAN": {"cell_angstrom": [10.5, 10.5, 29.0], "elements": "Si Si O O O O Si Si O Si Si Si O O Si O O O O O Si Si Si O Si Si O O Si Si O Si O O O O O Si Si O O O O O O O O O O O Si O Si O O O Si O O O Si O O O O O O O O Si Si O O O O O Hf Hf Hf O O O Hf O O O O O Hf O Hf O Hf O O O O Hf O O Hf O Hf Hf Hf O O Hf Hf O Hf O O O O O Hf O O O O O Hf Hf Hf O Hf O Hf O O O O O O Hf O O O O O Hf O Hf O In In O Mg In O O O O Mg In In O O O O In O", "tags": "1110111010001000001010101001111100010000111001100100101001011110011001011121111112121222212121211222122211121122221211122121211222111122222211211111111111111111111", "positions_angstrom": [[1.612, 1.703, 11.302], [8.291, 0.886, 9.334], [1.937, 5.73, 9.782], [2.651, 1.291, 7.392], [3.076, 9.08, 11.481], [8.105, 0.68, 12.292], [-0.043, 0.109, 15.738], [8.625, 1.405, 6.282], [9.046, 5.932, 11.286], [2.862, 2.906, 7.322], [1.826, 6.92, 8.675], [10.411, 3.842, 6.233], [9.129, 10.029, 14.991], [6.499, 3.457, 7.556], [7.624, 4.631, 7.6], [4.256, 3.054, 6.401], [7.015, 5.874, 6.776], [8.949, 10.359, 5.86], [0.901, 9.276, 15.66], [7.37, 8.236, 5.734], [7.321, 2.132, 11.663], [3.783, 0.12, 7.429], [2.667, 4.312, 10.126], [3.461, 9.398, 6.398], [9.617, 0.225, 11.724], [7.291, 8.768, 8.94], [8.755, 1.414, 7.926], [5.093, 4.26, 13.423], [4.98, 5.301, 12.14], [7.655, 6.007, 10.392], [7.854, 3.144, 12.762], [1.109, 5.416, 14.169], [2.096, 7.242, 5.529], [6.136, 8.044, 8.05], [7.091, 1.838, 5.796], [2.221, 4.24, 14.208], [9.135, 4.276, 7.145], [0.604, 6.722, 6.016], [6.324, 7.329, 6.587], [3.176, 3.6, 8.781], [0.122, 1.491, 12.04], [7.506, 3.929, 17.474], [5.769, 2.034, 11.429], [7.843, 4.937, 9.163], [9.776, 2.42, 5.65], [7.513, 7.64, 10.123], [1.608, 8.379, 9.406], [1.421, 3.504, 6.816], [3.222, 7.095, 7.852], [6.524, 5.404, 11.419], [3.409, 7.758, 6.374], [8.639, 8.682, 7.981], [3.803, 7.588, 16.079], [4.869, 7.239, 5.865], [-0.318, 0.052, 17.371], [10.0, 7.893, 5.751], [8.78, 8.806, 6.333], [9.442, 0.055, 10.124], [7.026, 10.352, 9.188], [1.385, 6.676, 13.105], [7.744, 2.358, 16.929], [3.718, 6.275, 15.238], [1.593, 3.233, 10.726], [5.224, 0.85, 7.205], [3.758, 9.966, 8.89], [-0.11, 4.419, 13.657], [3.93, 4.532, 11.106], [0.204, 5.249, 5.396], [0.657, 6.54, 7.634], [2.631, 9.565, 10.055], [5.748, 2.313, 6.684], [8.009, 2.206, 10.201], [3.941, 2.11, 15.153], [5.437, 0.481, 13.699], [7.087, 2.329, 23.12], [3.654, 8.846, 15.046], [6.596, 5.798, 17.774], [3.962, 4.041, 18.903], [3.97, 7.632, 19.077], [2.864, 5.85, 19.048], [0.146, 2.229, 19.415], [1.837, 5.834, 23.114], [9.166, 7.585, 19.053], [9.528, 2.332, 23.063], [8.089, 5.787, 19.144], [7.089, 5.828, 23.116], [1.83, 9.333, 23.118], [9.482, 7.585, 21.107], [8.233, 7.581, 22.693], [4.574, 6.755, 12.498], [5.646, 9.329, 21.593], [6.326, 9.718, 15.696], [8.234, 0.578, 22.695], [0.035, 4.274, 17.605], [6.76, 4.076, 21.304], [2.619, 7.692, 17.253], [0.145, 9.234, 19.501], [2.98, 0.58, 22.693], [4.233, 0.579, 21.109], [6.762, 0.577, 21.307], [1.101, 2.455, 17.586], [4.233, 7.578, 21.106], [2.981, 7.582, 22.69], [2.983, 4.081, 22.695], [9.009, 0.776, 19.051], [5.469, 9.089, 19.419], [2.21, 0.63, 17.514], [0.397, 5.834, 21.587], [6.554, 9.448, 17.692], [0.578, 1.573, 15.416], [5.647, 5.828, 21.592], [6.761, 7.58, 21.305], [4.233, 4.079, 21.11], [9.484, 0.58, 21.108], [2.455, 4.047, 17.15], [9.53, 5.833, 23.06], [1.271, 5.806, 17.706], [5.086, 7.603, 17.186], [8.116, 9.367, 19.032], [1.511, 7.584, 21.299], [1.512, 0.583, 21.302], [2.63, 2.506, 19.062], [5.646, 2.326, 21.593], [4.495, 0.172, 15.446], [0.394, 9.334, 21.588], [4.794, 0.148, 17.441], [3.754, 0.795, 19.042], [9.525, 9.334, 23.063], [0.397, 2.332, 21.59], [1.836, 2.333, 23.119], [7.321, 0.911, 17.664], [5.43, 5.926, 19.401], [0.166, 5.991, 19.46], [5.104, 2.351, 19.397], [4.272, 9.329, 23.061], [8.234, 4.077, 22.691], [4.278, 2.329, 23.067], [4.279, 5.833, 23.066], [7.082, 9.329, 23.126], [1.512, 4.082, 21.304], [2.86, 9.323, 19.259], [9.081, 3.926, 19.044], [9.483, 4.078, 21.105], [1.33, 9.317, 17.874], [2.518, 1.769, 12.636], [10.152, 7.414, 12.228], [3.933, 4.213, 15.433], [1.834, 0.527, 10.24], [1.048, 2.657, 13.836], [9.664, 7.777, 15.593], [10.169, 9.387, 12.365], [7.767, 7.51, 17.207], [0.741, 6.114, 15.598], [8.856, 6.91, 13.891], [3.19, 7.898, 12.996], [7.398, 0.46, 14.368], [8.474, 4.964, 13.158], [9.301, 2.282, 17.407], [7.36, 2.263, 15.391], [-0.017, 7.591, 17.514], [8.046, 2.379, 19.68], [4.511, 2.245, 13.008], [5.034, 4.572, 17.213]]}, "run_times": ["melt and quench of 2 cells with the learned potential PET-MAD, 64 runs (163 atoms): 2,043 to 5,865 s each on 4 vCPUs (AMD EPYC, Intel Xeon).", "r²SCAN relaxation, 128 runs (163 atoms): 87 to 713 s each on 16 vCPUs (AMD EPYC, Intel Xeon).", "HSE06 single point, 4 runs (163 atoms): 634 to 851 s each on 16 vCPUs (AMD EPYC, Intel Xeon)."]}